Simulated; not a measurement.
{"formula": "Zr3CSe3", "space_group": "P2_1/m", "property": "band gap", "method": {"name": "HSE06, without phonons or spin–orbit coupling", "program": "dft", "known_error": "In our tests HSE06 closed several narrow gaps, of up to 0.3 eV, and an optical one of 0.75 eV. A zero can also be false where the real crystal has a lower symmetry."}, "notes": ["The calculation keeps the crystal's symmetry, so it could miss a gap that needs orbitals or charges to order, or atoms to pair."], "values": {"band_gap_eV": 0.0}, "structure": {"cell": {"a": 7.519, "b": 3.597, "c": 10.378, "beta": 90.98}, "sites": [["Zr", "2e", 0.0961, 0.25, 0.3919], ["Zr", "2e", 0.1176, 0.25, 0.8441], ["Zr", "2e", 0.6788, 0.25, 0.3791], ["C", "2e", 0.1201, 0.25, 0.6228], ["Se", "2e", 0.1414, 0.25, 0.1265], ["Se", "2e", 0.6201, 0.25, 0.6326], ["Se", "2e", 0.6255, 0.25, 0.1267]], "relaxed_in": "r²SCAN", "starting_structure": "a calculated one from the Alexandria database"}, "ground_state": {"method": "r²SCAN", "program": "dft", "energy_above_hull_meV_per_atom": 21, "band_gap_eV": 0.0, "magnetic_order": "none"}, "notes_on_the_results": {"notes": ["The valence and conduction bands overlap, by at least 0.21 eV."]}, "run_times": {"this_property": ["HSE06 single point with band energies (14 atoms, 72 k-points, bands at 13 k-points): 57 s on 16 vCPUs (AMD EPYC)."]}}